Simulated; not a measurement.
{"property": "core-level binding energies and their shifts (XPS)", "surface": "bare NiAl(110)", "species": "Sn(NMe2)4 (tetrakis(dimethylamido)tin), adsorbed whole. Its Sn is bonded to 1 Ni of the surface; 3 of its N are each bonded to 1 Al of the surface.", "structure_from": "r²SCAN+rVV10 in our DFT code relaxed it, after a search with a learned potential. It's the lowest structure found in which the adsorbate stays whole, and its reactions, which may lead lower, weren't searched for. In that functional it lies at -3.33 eV from the clean slab and the free adsorbate.", "series": ["Core levels after adsorption of the compounds M(NMe2)4 on bare NiAl(110), changing the central atom M", "Core levels after adsorption of Sn(NMe2)4 on bare silicides and aluminides, changing the compound"], "slab": "The slab was cut from the bulk crystal, with 4 atomic layers. The lowest 2 are held at the bulk's places. Here its cell has 32 Ni, 32 Al, Sn, 8 C, 4 N and 24 H in all, on 0.92 nm², which makes 1.08 of the added species per nm².", "definition": "A binding energy is the energy that takes one electron out of that atom's core shell, with the other electrons relaxed and the nuclei held, as in the main line of an X-ray photoelectron spectrum (XPS). It counts from the Fermi level. For a shift from a gas, the clean face's work function is added. A shift is this line less the other, so that a positive one is a higher binding energy. Its initial-state part is the change in the depth of the shell's Kohn–Sham level without a hole, and its final-state part is the rest, which is negative where the hole is better screened. Satellites, multiplets and vibrations are left out.", "method": "Plane-wave PAW DFT in VASP 6.6.1, in r²SCAN, RPBE and PBEsol, all on that one structure, with a cutoff of 450 eV, real-space projectors, Gaussian smearing of 0.15 eV, a Γ-centred 3×3 mesh, and the Coulomb kernel cut off across the vacuum. The PAW files are Ni, Al_GW, Sn_d, C, N_GW and H. Each energy is the difference of two self-consistent total energies, with and without the hole (ΔSCF). The hole is spherical and has no spin, and the rest of the core is frozen. The runs have no spin. The electron goes to the Fermi level. Our own classical correction, for a charge and its mirror image with the calculated dipole, takes out the repulsion of the hole's periodic images. Charges are Bader's, from critic2, and count the hole's own. They're only a rough guide to a shift, since a hole makes its atom's basin swell, and the border between two atoms of one element moves easily. So a species' gain of Bader electrons overstates what the hole draws from the slab, most of all where its atom is bonded to the surface. A bond here is a distance within about 0.4 Å of the sum of two covalent radii.", "scale": "The calculation gives only differences, so each functional is made to match one measured line of each element, which no shift depends on: Sn 3d5/2 at 484.9 eV from the Fermi level in white tin (as given by the X-Ray Data Booklet); N 1s at 405.52 eV in NH3 gas (as given by Jana and Herbert, 2023); C 1s at 290.84 eV in CH4 gas (as given by Wang and Chong, 2025); Ni 2p3/2 at 852.8 eV from the Fermi level in NiAl (as given by Hsu et al., 1988); Al 2p3/2 at 72.7 eV from the Fermi level in aluminium (as given by Preobrajenski et al., 2021).", "known_errors": "Our lab check was on faces of metals, clean and with atoms or small molecules. r²SCAN missed 19 measured shifts of the substrate's own top atoms by 0.07 eV on average, or 20% of their mean size (RPBE by 0.06 eV and PBEsol by 0.06 eV), and by 0.1 at most, and had the right sign in 15 of the 15 of 0.2 eV or more. It missed 34 binding energies by 0.20 eV on average, or 0.05% (RPBE by 0.26 eV and PBEsol by 0.27 eV), and by 0.7 at most. In a change of those from one species or surface to another it missed by 0.29 eV, or 23% of the changes' mean size. That met our own marks. It had no case like this one, with such a species on this sort of substrate, so these values' errors may be larger. The scale of Sn and Al is set in a metallic crystal, and carries over to other materials less well. On such scales r²SCAN's binding energies of gases were off from measurements by -0.1 to +0.1 eV for Sn, -1.2 to -0.3 eV for Ti, -1.1 to -0.3 eV for Cr, +0.3 to +0.4 eV for Fe and +0.2 to +0.9 eV for Co (at most 0.3%), and no other element was tested. A distance between such a line and another element's has that error too, and shifts between like compounds should be surer. On the molecules by which we chose the PAW files, r²SCAN's shifts differed on average from those of all-electron PySCF, whose whole core relaxes, by 0.03 eV for Sn (1%; 5 molecules; 0.17 eV in the final-state part alone), 0.04 eV for N (1%; 8 molecules; 0.02 eV in the final-state part alone), 0.05 eV for C (1%; 10 molecules; 0.03 eV in the final-state part alone), 0.08 eV for Ni (8%; 3 molecules; 0.23 eV in the final-state part alone) and 0.15 eV for Al (6%; 6 molecules; 0.09 eV in the final-state part alone). In tests on Al, Cu or Ru, a line moved by 0.02 eV on average and 0.07 at most with the holes twice as far apart, at the same coverage (6 holes, in PBEsol); by 0.01 eV on average and 0.02 at most with a finer k-mesh (6 holes, in PBEsol); by 0.04 eV on average and 0.14 at most with a cutoff of 600 eV and exact projectors (6 holes, in r²SCAN). At the top of a tall species the holes' distance moved one by 0.11 eV. No thicker slab of a metal was tested. No shift of a surface species from a free molecule was checked against measurements, and such a one also has the error of the face's vacuum level. The lines are for this coverage, and include the field of the species in the other cells. In three PBEsol tests outside metals, a quarter of the coverage moved a line by 0.14 to 0.37 eV, or 14 to 27% of the species' change to the vacuum level. A line also depends on its structure: bonds 0.02 Å shorter moved one molecule's Hf 4f by 0.22 eV.", "doubts_on_the_structure": ["It counts as whole, but has 2 Sn–N bonds stretched by over 18%, and so has gone part of the way to a reaction."], "substrate": {"about": "Its own lines are of a hole in a supercell of 128 atoms of the bulk crystal, at the slab's calculated lattice. The scales' crystals have lattices of their own, so even a pure metal's line can differ a little from the one that sets its scale.", "binding_energy_eV": {"Ni 2p3/2": {"r²SCAN": 852.87, "RPBE": 852.87, "PBEsol": 852.87}, "Al 2p3/2": {"r²SCAN": 72.42, "RPBE": 72.48, "PBEsol": 72.46}}, "clean_face's_work_function_eV": {"r²SCAN": 4.83, "RPBE": 4.62, "PBEsol": 4.81}, "work_function_with_the_species_in_r²SCAN_eV": 3.45}, "lines": [{"line": "Sn 3d5/2", "atom": "Sn1", "which_is": "Sn in Sn(NMe2)4, bonded to 4 N, and to Ni of the surface", "atoms_like_it_with_itself": 1, "bond_lengths_ang": {"N": [2.06, 2.24, 2.41, 2.45], "surface Ni": [2.48]}, "height_over_the_clean_face's_outermost_heavy_atom_ang": 2.3, "binding_energy_eV": {"r²SCAN": 485.86, "RPBE": 485.78, "PBEsol": 485.71}, "shifts": [{"from": "free Sn(NMe2)4's Sn bonded to 4 N", "eV": {"r²SCAN": -0.79, "RPBE": -0.93, "PBEsol": -0.81}, "initial-state_part_in_r²SCAN_eV": 1.59, "final-state_part_in_r²SCAN_eV": -2.38}], "in_r²SCAN": {"bader_charge_without_and_with_the_hole_e": [1.51, 1.55], "species'_gain_of_bader_electrons_with_the_hole": 0.83, "correction_for_the_hole's_images_already_included_eV": -0.01}}, {"line": "N 1s", "atom": "N2", "which_is": "N in Sn(NMe2)4, bonded to 2 C and Sn, and to Al of the surface", "atoms_like_it_with_itself": 2, "bond_lengths_ang": {"C": [1.47, 1.47], "Sn": [2.45], "surface Al": [1.98]}, "height_over_the_clean_face's_outermost_heavy_atom_ang": 2.3, "binding_energy_eV": {"r²SCAN": 397.89, "RPBE": 397.93, "PBEsol": 398.07}, "shifts": [{"from": "free Sn(NMe2)4's N bonded to 2 C and Sn", "eV": {"r²SCAN": -0.66, "RPBE": -0.78, "PBEsol": -0.66}, "initial-state_part_in_r²SCAN_eV": 1.53, "final-state_part_in_r²SCAN_eV": -2.19}], "in_r²SCAN": {"bader_charge_without_and_with_the_hole_e": [-1.38, -1.28], "species'_gain_of_bader_electrons_with_the_hole": 0.59, "range_of_the_like_atoms'_initial-state_shifts_from_this_one_eV": [0.0, 0.09], "correction_for_the_hole's_images_already_included_eV": -0.03}}, {"line": "N 1s", "atom": "N3", "which_is": "N in Sn(NMe2)4, bonded to 2 C and Sn, and to Al of the surface", "atoms_like_it_with_itself": 1, "bond_lengths_ang": {"C": [1.47, 1.47], "Sn": [2.24], "surface Al": [2.08]}, "height_over_the_clean_face's_outermost_heavy_atom_ang": 2.3, "binding_energy_eV": {"r²SCAN": 398.65, "RPBE": 398.65, "PBEsol": 398.81}, "shifts": [{"from": "free Sn(NMe2)4's N bonded to 2 C and Sn", "eV": {"r²SCAN": 0.1, "RPBE": -0.05, "PBEsol": 0.07}, "initial-state_part_in_r²SCAN_eV": 2.22, "final-state_part_in_r²SCAN_eV": -2.12}], "in_r²SCAN": {"bader_charge_without_and_with_the_hole_e": [-1.38, -1.27], "species'_gain_of_bader_electrons_with_the_hole": 0.58, "correction_for_the_hole's_images_already_included_eV": -0.03}}, {"line": "C 1s", "atom": "C4", "which_is": "C in Sn(NMe2)4, bonded to 3 H and N", "atoms_like_it_with_itself": 8, "bond_lengths_ang": {"H": [1.09, 1.1, 1.1], "N": [1.47]}, "height_over_the_clean_face's_outermost_heavy_atom_ang": 2.7, "binding_energy_eV": {"r²SCAN": 285.18, "RPBE": 285.16, "PBEsol": 285.15}, "shifts": [{"from": "free Sn(NMe2)4's C bonded to 3 H and N", "eV": {"r²SCAN": -0.96, "RPBE": -1.11, "PBEsol": -0.99}, "initial-state_part_in_r²SCAN_eV": 1.28, "final-state_part_in_r²SCAN_eV": -2.24}], "in_r²SCAN": {"bader_charge_without_and_with_the_hole_e": [0.31, -0.81], "species'_gain_of_bader_electrons_with_the_hole": 0.54, "range_of_the_like_atoms'_initial-state_shifts_from_this_one_eV": [-0.06, 0.22], "correction_for_the_hole's_images_already_included_eV": -0.03}}, {"line": "N 1s", "atom": "N5", "which_is": "N in Sn(NMe2)4, bonded to 2 C and Sn", "atoms_like_it_with_itself": 1, "bond_lengths_ang": {"C": [1.44, 1.44], "Sn": [2.06]}, "height_over_the_clean_face's_outermost_heavy_atom_ang": 4.4, "doubt": "With a hole in every cell the work function is under 2 eV, so the species probably draws too many electrons. In one such test, putting the holes twice as far apart cut those by 30%, and the line by 0.11 eV. The hole draws much of an electron from the slab, although it lies over 4 Å above the surface. That state may be weak in a spectrum, whose main line would then lie higher.", "binding_energy_eV": {"r²SCAN": 398.1, "RPBE": 398.09, "PBEsol": 398.24}, "shifts": [{"from": "free Sn(NMe2)4's N bonded to 2 C and Sn", "eV": {"r²SCAN": -0.45, "RPBE": -0.61, "PBEsol": -0.5}, "initial-state_part_in_r²SCAN_eV": 1.12, "final-state_part_in_r²SCAN_eV": -1.57}], "in_r²SCAN": {"bader_charge_without_and_with_the_hole_e": [-1.3, -1.18], "species'_gain_of_bader_electrons_with_the_hole": 0.68, "correction_for_the_hole's_images_already_included_eV": -0.17}}, {"line": "Ni 2p3/2", "atom": "Ni6", "which_is": "surface Ni bonded to 6 Al and 4 Ni, and to Sn of the species", "atoms_like_it_with_itself": 1, "bond_lengths_ang": {"Al": [2.42, 2.42, 2.48, 2.55, 2.57, 2.58], "Ni": [2.75, 2.77, 2.92, 2.93], "species Sn": [2.48]}, "height_over_the_clean_face's_outermost_heavy_atom_ang": -0.1, "binding_energy_eV": {"r²SCAN": 853.0, "RPBE": 852.96, "PBEsol": 852.94}, "shifts": [{"from": "the substrate's own line", "eV": {"r²SCAN": 0.13, "RPBE": 0.09, "PBEsol": 0.07}, "initial-state_part_in_r²SCAN_eV": 0.13, "final-state_part_in_r²SCAN_eV": 0.0}], "in_r²SCAN": {"bader_charge_without_and_with_the_hole_e": [-1.74, -0.97], "correction_for_the_hole's_images_already_included_eV": 0.0}}, {"line": "Al 2p3/2", "atom": "Al7", "which_is": "surface Al bonded to 6 Ni and Al, and to N of the species", "atoms_like_it_with_itself": 2, "bond_lengths_ang": {"Ni": [2.49, 2.52, 2.55, 2.57, 2.69, 2.72], "Al": [2.84], "species N": [1.98]}, "height_over_the_clean_face's_outermost_heavy_atom_ang": 0.3, "binding_energy_eV": {"r²SCAN": 72.64, "RPBE": 72.7, "PBEsol": 72.67}, "shifts": [{"from": "the substrate's own line", "eV": {"r²SCAN": 0.22, "RPBE": 0.22, "PBEsol": 0.21}, "initial-state_part_in_r²SCAN_eV": 0.26, "final-state_part_in_r²SCAN_eV": -0.04}], "in_r²SCAN": {"bader_charge_without_and_with_the_hole_e": [1.8, 0.49], "range_of_the_like_atoms'_initial-state_shifts_from_this_one_eV": [0.0, 0.12], "correction_for_the_hole's_images_already_included_eV": 0.0}}, {"line": "Al 2p3/2", "atom": "Al8", "which_is": "surface Al bonded to 6 Ni and 2 Al, and to N of the species", "atoms_like_it_with_itself": 1, "bond_lengths_ang": {"Ni": [2.49, 2.54, 2.54, 2.55, 2.8, 2.82], "Al": [2.86, 2.98], "species N": [1.98]}, "height_over_the_clean_face's_outermost_heavy_atom_ang": 0.4, "binding_energy_eV": {"r²SCAN": 72.66, "RPBE": 72.72, "PBEsol": 72.69}, "shifts": [{"from": "the substrate's own line", "eV": {"r²SCAN": 0.24, "RPBE": 0.24, "PBEsol": 0.24}, "initial-state_part_in_r²SCAN_eV": 0.3, "final-state_part_in_r²SCAN_eV": -0.06}], "in_r²SCAN": {"bader_charge_without_and_with_the_hole_e": [1.82, 0.53], "correction_for_the_hole's_images_already_included_eV": 0.0}}], "agreement_of_the_functionals": {"shifts_whose_sign_they_agree_on": 6, "shifts_whose_sign_they_disagree_on": 0, "other_shifts_within_0.1_eV_of_zero_in_one_or_more": 2, "their_mean_span": "0.10 eV, or 22% of the shifts' mean size"}, "clean_face's_top_atoms'_binding_energies_in_r²SCAN_eV": ["Al bonded to 6 Ni and 4 Al, 0.0 Å deep: 72.25", "Ni bonded to 6 Al and 4 Ni, 0.2 Å deep: 852.50", "Al bonded to 8 Ni and 6 Al, 2.1 Å deep: 72.27", "Ni bonded to 8 Al and 6 Ni, 2.1 Å deep: 852.83"], "structure": {"about": "In Å, with z along the outward normal. The atoms with lines are numbered, and the rest of the species and the slab's nearest atoms follow.", "cell_ang": [[11.43, 0.0, 0.0], [-5.715, 8.082, 0.0], [0.0, 0.0, 23.0]], "atoms": ["Sn1 0.00 0.00 0.00", "N2 1.25 2.11 0.00", "N3 1.51 -1.65 -0.01", "C4 -2.95 -0.62 0.36", "N5 -0.35 0.27 2.01", "Ni6 -0.16 0.27 -2.46", "Al7 -1.66 -1.78 -2.06", "Al8 1.34 2.27 -1.97", "C 0.38 -0.40 3.06", "C -1.35 1.16 2.56", "H -0.29 -1.02 3.69", "H 0.88 0.32 3.73", "H 1.14 -1.06 2.66", "H -2.09 0.61 3.17", "H -1.90 1.68 1.77", "H -0.90 1.92 3.22", "C -1.97 -2.69 0.74", "N -1.88 -1.50 -0.11", "H -1.57 -2.48 1.74", "H -1.45 -3.53 0.30", "H -3.02 -2.98 0.86", "H -3.95 -1.04 0.15", "H -2.88 -0.47 1.44", "H -2.92 0.36 -0.14", "C 2.83 -1.20 0.48", "C 1.23 -2.95 0.63", "H 3.58 -1.98 0.28", "H 3.15 -0.31 -0.05", "H 2.82 -1.02 1.56", "H 2.10 -3.60 0.48", "H 0.39 -3.43 0.15", "H 1.05 -2.85 1.70", "C 0.35 3.09 0.64", "C 2.47 2.07 0.80", "H 0.32 2.93 1.72", "H -0.66 3.02 0.23", "H 0.69 4.12 0.44", "H 2.29 1.55 1.75", "H 2.82 3.08 1.05", "H 3.28 1.57 0.27", "Al 1.36 -1.79 -2.09", "Al -1.56 0.27 -4.43", "Al 1.27 0.25 -4.41", "Ni -3.07 0.27 -2.59", "Al -1.60 2.28 -2.40", "Ni -3.03 -3.80 -2.57", "Ni -0.16 -3.75 -2.55", "Ni 2.77 0.27 -2.59", "Ni -0.13 4.26 -2.56", "Ni -2.97 -1.75 -4.42", "Ni -0.16 -1.75 -4.32", "Al -4.48 -1.79 -2.41", "Ni -0.09 2.26 -4.38", "Al -1.53 6.30 -2.42", "Ni 2.69 2.27 -4.44", "Al 4.17 2.29 -2.38", "Al -1.58 -3.78 -4.45", "Ni -2.97 4.28 -2.57", "Al -4.43 -3.78 -4.46", "Al -4.45 2.31 -2.36", "Ni -0.15 8.34 -2.56"]}, "run_times": ["the ground state of a slab in VASP, in PBEsol and then RPBE and then r²SCAN (101 atoms): 1,722 s on 16 vCPUs (AMD EPYC).", "a core hole of a slab in VASP, in PBEsol and then RPBE and then r²SCAN, 8 runs (101 atoms): 982 to 1,745 s each on 16 vCPUs (AMD EPYC, Intel Xeon)."]}